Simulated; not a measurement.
{"formula": "CsRuRhP2", "space_group": "I-4m2", "property": "band gap", "method": {"name": "HSE06, without phonons or spin–orbit coupling", "program": "dft", "known_error": "In our tests HSE06 closed several narrow gaps, of up to 0.3 eV, and an optical one of 0.75 eV. A zero can also be false where the real crystal has a lower symmetry."}, "values": {"band_gap_eV": 0.0}, "structure": {"cell": {"a": 3.967, "c": 14.384}, "sites": [["Cs", "2a", 0, 0, 0], ["Ru", "2c", 0, 0.5, 0.25], ["Rh", "2d", 0, 0.5, 0.75], ["P", "4e", 0, 0, 0.3329]], "relaxed_in": "r²SCAN", "starting_structure": "a calculated one from the Open Quantum Materials Database"}, "ground_state": {"method": "r²SCAN", "program": "dft", "energy_above_hull_meV_per_atom": 0, "band_gap_eV": 0.0, "magnetic_order": "none"}, "run_times": {"this_property": ["HSE06 single point with band energies (5 atoms, 147 k-points, bands at 3 k-points): 17 s on 16 vCPUs (Intel Xeon)."]}}